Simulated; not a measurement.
{"material": "amorphous SiO₂/largely crystalline HfO₂ with an oxide layer of 75% Tm and 25% In", "family": "dipole layers between amorphous silica and largely crystalline hafnia", "design": {"dopant": "Tm", "codopant": "In", "share": 25}, "added_cations_1e14_per_cm2": {"In": 1.81, "Tm": 5.44}, "method": "Learned potentials made this structure. NEP89 quenched the two films, and PET-MAD relaxed them, and then, with every mass set to 25 u, melted the middle of the stack at 5000 K, held it at 3200 K for 4.5 ps, cooled it to 1400 K in 9 ps and then to 100 K, and relaxed it. r²SCAN in our DFT code at 500 eV (PAW, Γ point, dipole correction) then relaxed it for up to 12 steps, towards 0.12 eV/Å. Atoms tagged 0 stayed where the potentials put them, and those tagged 2 moved as one body. The undoped stacks' and crystalline oxides' values were calculated beforehand in our DFT code, with the same PAW files. A threshold shift is the vacuum step of a blank, which is the same stack with a layer of HfO₂, less this stack's. The learned potential is poor for open 4f shells, so it melted Lu in place of Tm, and only the DFT relaxation tells the two apart. There Tm is trivalent, with its 4f electrons held in the core, so their levels are left out of the gap.", "check_against_measurements": "This method missed its check: for six elements, differences between mean shifts were 0.32 V off, where 0.25 was allowed and predicting no change gives 0.44. That supports a large change's direction, and not its size. The other quantities are unchecked. No measured shift was compared for In. No measured shift was compared for Tm.", "limits": "There is no silicon channel, gate metal or fixed charge, and the layer was put at the interface by hand. The potentials have no explicit long-range electrostatics. PET-MAD's energies favour large dipoles more than r²SCAN's do, so it probably exaggerates differences between layers. The slab's free faces can set its gap. The melt's height is fixed by an assumed volume for each oxide, which the added thickness mostly repeats.", "note": "This is one small glass. Its step scatters from glass to glass by 0.6 to 1.2 V, depending on the layer, so only the mean of many is a prediction. A state's shares are as our DFT code divides it among the atoms, and another division would give other shares.", "caution": "Some of these results are doubtful; see the notes after them.", "zero_of_the_shifts": "The blank only adds HfO₂ to HfO₂, which should shift nothing, yet its vacuum step lies 0.26 ± 0.05 V from that of the stack with no layer, for an unknown cause. So the zero of these shifts is unsure by about that much, and those from the blank were mostly more negative than the measured ones. This layer's mean shift is negative from the blank and positive from the stack with no layer, so the calculation doesn't show which way it moves a threshold.", "threshold_shift_of_all_cells_V": {"mean": -0.171, "standard_error": 0.075, "cells": 128, "mean_from_the_stack_with_no_layer": 0.094}, "r2SCAN": {"vacuum_step_hafnia_less_silica_eV": -1.667, "slab_gap_eV": 3.411, "highest_filled_state_shares": {"O": 0.94, "Si": 0.0, "Hf": 0.05, "Tm": 0.01, "In": 0.0}, "lowest_empty_state_shares": {"O": 0.54, "Si": 0.02, "Hf": 0.09, "Tm": 0.04, "In": 0.32}, "threshold_shift_V": 0.074, "largest_force_left_eV_per_angstrom": 0.12, "dopants": {"In": {"effective_coordination_number": 4.17, "oxygen_bond_angstrom": 2.098, "share_of_its_oxygens_on_Si": 0.33, "share_of_its_oxygens_on_Hf": 0.67}, "Tm": {"effective_coordination_number": 5.18, "oxygen_bond_angstrom": 2.206, "share_of_its_oxygens_on_Si": 0.38, "share_of_its_oxygens_on_Hf": 0.71}}, "Si_O_Si_bridges": 41, "oxygens_on_one_Si": 14, "O_O_bonds": 0}, "structure_from_the_learned_potentials": {"cell_angstrom": [10.5, 10.5, 29.0], "elements": "O O O Si O Si O Si O O O Si Si O Si O Si O O Si O O O Si Si O O O Si Si O Si O Si O Si O Si O Si O O Si O Si O O O O Si O O O O O O O O O O Si O Si O Si O O O O O Si O O O O O Hf O Hf Hf Hf Hf O O O O Hf O O Hf O O Hf O O Hf O O Hf O O O Hf O O O O Hf O Hf Hf O O O Hf O Hf O Hf O Hf O O Hf O O O O O O O O O O Hf Hf O Hf O Hf O O Hf O O O O O O Tm O Tm Tm O In O Tm O O O Tm Tm O In", "tags": "00010110010111000001011011011100011010101001101101001010110000110101000111112111221121212222221222112111212122122211121211122221211211212212211211111111111111111111", "positions_angstrom": [[5.747, 2.725, 7.588], [1.735, 3.892, 5.62], [0.318, 4.396, 7.766], [6.208, 3.118, 9.091], [6.294, 5.914, 7.448], [3.644, 4.209, 10.615], [10.471, 3.956, 10.242], [0.259, 4.372, 6.139], [9.318, 0.576, 5.358], [6.637, 3.746, 17.32], [5.131, 6.697, 5.352], [9.628, 8.693, 11.332], [0.914, 4.824, 9.212], [0.677, 1.978, 11.878], [8.843, 1.992, 6.018], [10.344, 5.91, 5.736], [7.461, 5.685, 8.55], [9.013, 8.357, 5.998], [1.593, 8.544, 7.722], [6.814, 7.986, 10.605], [6.5, 4.325, 5.397], [5.556, 8.756, 9.873], [0.312, 8.769, 10.199], [5.953, 2.95, 5.999], [1.412, 8.009, 9.268], [6.446, 7.505, 12.136], [3.918, 0.04, 8.585], [9.944, 9.833, 12.51], [3.02, 7.989, 14.716], [4.196, 8.913, 8.98], [9.634, 3.344, 5.528], [9.035, 6.769, 6.2], [1.346, 0.962, 8.39], [1.981, 2.659, 12.548], [4.972, 3.895, 9.757], [6.416, 5.857, 5.819], [9.425, 7.304, 12.118], [2.049, 9.017, 6.239], [6.647, 1.944, 10.12], [10.226, 0.905, 8.421], [7.142, 6.571, 9.851], [4.352, 7.884, 7.691], [3.193, 3.701, 6.348], [0.933, 6.452, 9.311], [6.277, 3.526, 14.025], [0.735, 9.336, 5.382], [2.917, 8.34, 9.845], [2.44, 4.424, 9.54], [9.304, 1.963, 7.587], [7.147, 2.006, 11.683], [8.743, 6.346, 7.773], [9.842, 10.011, 7.694], [1.491, 4.023, 13.231], [4.4, 3.028, 5.435], [8.145, 8.942, 10.622], [3.531, 5.275, 6.829], [3.187, 2.903, 11.511], [2.383, 1.563, 13.704], [7.236, 1.981, 5.683], [2.794, 10.474, 6.347], [9.833, 9.723, 6.094], [7.792, 6.409, 5.244], [10.002, 2.533, 10.893], [8.626, 2.747, 11.702], [3.943, 6.858, 6.455], [9.782, 1.249, 9.923], [7.516, 4.09, 8.867], [10.053, 6.129, 14.649], [2.828, 7.73, 5.642], [3.059, 2.506, 7.47], [2.815, 0.906, 7.7], [7.168, 0.638, 12.487], [2.067, 0.48, 15.961], [6.358, 7.245, 17.188], [3.676, 5.362, 18.254], [0.834, 5.264, 19.296], [0.437, 5.648, 23.325], [2.894, 6.381, 14.295], [1.346, 5.162, 14.821], [0.153, 1.879, 19.613], [2.188, 8.313, 22.22], [7.436, 5.649, 23.325], [7.399, 2.696, 14.857], [4.646, 8.098, 14.89], [7.438, 6.901, 21.741], [4.116, 2.326, 17.543], [9.186, 8.312, 22.223], [5.596, 3.027, 20.09], [7.435, 4.177, 21.937], [5.683, 3.061, 22.227], [0.436, 9.428, 21.937], [9.185, 4.501, 23.752], [7.438, 0.397, 23.331], [7.434, 1.65, 21.749], [9.235, 6.919, 17.9], [0.436, 0.396, 23.331], [5.691, 9.75, 23.753], [2.186, 4.499, 23.755], [7.316, 3.476, 19.247], [2.127, 2.82, 19.8], [7.439, 9.43, 21.934], [0.41, 9.067, 17.89], [7.628, 7.324, 18.968], [4.945, 3.102, 14.921], [5.681, 1.693, 23.704], [2.494, 8.903, 13.513], [2.184, 6.941, 23.693], [1.989, 4.498, 18.015], [5.686, 6.944, 23.695], [3.935, 5.649, 23.323], [6.026, 9.02, 16.199], [3.933, 4.176, 21.935], [9.184, 9.748, 23.755], [9.188, 1.691, 23.704], [6.383, 1.866, 16.42], [9.007, 8.225, 20.157], [3.351, 1.985, 15.625], [2.184, 1.689, 23.706], [2.225, 9.714, 17.4], [5.684, 4.503, 23.749], [3.959, 1.882, 19.485], [5.971, 8.394, 20.073], [2.318, 8.24, 20.019], [2.184, 3.058, 22.23], [0.436, 6.9, 21.74], [3.936, 6.901, 21.74], [2.189, 9.747, 23.75], [6.952, 5.451, 19.223], [9.189, 6.942, 23.697], [10.04, 9.772, 15.293], [5.308, 0.329, 19.767], [0.436, 1.649, 21.748], [9.3, 0.378, 19.638], [2.774, 0.222, 19.12], [9.184, 3.061, 22.229], [4.104, 9.099, 19.632], [3.933, 1.65, 21.748], [5.689, 8.313, 22.221], [0.126, 1.73, 17.701], [3.938, 0.396, 23.331], [3.941, 9.429, 21.937], [9.18, 3.144, 20.038], [7.323, 10.376, 19.813], [0.436, 4.176, 21.938], [4.98, 0.468, 15.885], [6.174, 3.071, 12.48], [7.509, 0.199, 15.943], [7.436, 8.318, 14.752], [2.07, 8.213, 16.002], [4.877, 6.431, 13.066], [4.178, 8.938, 17.659], [0.397, 7.274, 19.518], [9.31, 0.095, 17.331], [1.194, 5.864, 16.73], [5.508, 5.441, 17.556], [3.944, 5.448, 11.579], [8.255, 10.15, 13.948], [7.457, 9.335, 18.103], [6.422, 5.178, 13.967], [2.118, 3.582, 15.981], [8.178, 6.633, 13.592], [10.368, 7.572, 16.269], [7.323, 1.532, 18.326], [1.082, 10.307, 13.904]]}, "structure_after_r2SCAN": {"cell_angstrom": [10.5, 10.5, 29.0], "elements": "O O O Si O Si O Si O O O Si Si O Si O Si O O Si O O O Si Si O O O Si Si O Si O Si O Si O Si O Si O O Si O Si O O O O Si O O O O O O O O O O Si O Si O Si O O O O O Si O O O O O Hf O Hf Hf Hf Hf O O O O Hf O O Hf O O Hf O O Hf O O Hf O O O Hf O O O O Hf O Hf Hf O O O Hf O Hf O Hf O Hf O O Hf O O O O O O O O O O Hf Hf O Hf O Hf O O Hf O O O O O O Tm O Tm Tm O In O Tm O O O Tm Tm O In", "tags": "00010110010111000001011011011100011010101001101101001010110000110101000111112111221121212222221222112111212122122211121211122221211211212212211211111111111111111111", "positions_angstrom": [[5.747, 2.725, 7.588], [1.735, 3.892, 5.62], [0.318, 4.396, 7.766], [6.186, 3.156, 9.071], [6.294, 5.914, 7.448], [3.638, 4.314, 10.519], [10.478, 3.997, 10.247], [0.259, 4.372, 6.139], [9.318, 0.576, 5.358], [6.574, 4.021, 17.138], [5.131, 6.697, 5.352], [9.622, 8.826, 11.244], [0.896, 4.867, 9.196], [0.651, 2.079, 11.912], [8.843, 1.992, 6.018], [10.344, 5.91, 5.736], [7.461, 5.685, 8.55], [9.013, 8.357, 5.998], [1.593, 8.544, 7.722], [6.851, 8.061, 10.519], [6.5, 4.325, 5.397], [5.57, 8.795, 9.817], [0.34, 8.853, 10.155], [5.953, 2.95, 5.999], [1.419, 8.029, 9.266], [6.485, 7.66, 12.066], [3.918, 0.04, 8.585], [9.898, 10.012, 12.365], [2.95, 8.246, 14.537], [4.193, 8.923, 8.96], [9.634, 3.344, 5.528], [9.035, 6.769, 6.2], [1.346, 0.962, 8.39], [1.992, 2.822, 12.47], [4.976, 4.002, 9.685], [6.416, 5.857, 5.819], [9.404, 7.473, 12.077], [2.049, 9.017, 6.239], [6.588, 1.959, 10.073], [10.226, 0.905, 8.421], [7.16, 6.603, 9.838], [4.352, 7.884, 7.691], [3.193, 3.701, 6.348], [0.883, 6.492, 9.326], [6.193, 3.741, 13.871], [0.735, 9.336, 5.382], [2.929, 8.334, 9.842], [2.44, 4.502, 9.446], [9.304, 1.963, 7.587], [7.082, 2.104, 11.625], [8.743, 6.346, 7.773], [9.842, 10.011, 7.694], [1.528, 4.213, 13.11], [4.4, 3.028, 5.435], [8.163, 9.034, 10.477], [3.531, 5.275, 6.829], [3.176, 3.01, 11.404], [2.433, 1.751, 13.62], [7.236, 1.981, 5.683], [2.794, 10.474, 6.347], [9.833, 9.723, 6.094], [7.792, 6.409, 5.244], [9.985, 2.572, 10.873], [8.59, 2.782, 11.647], [3.943, 6.858, 6.455], [9.801, 1.273, 9.922], [7.516, 4.09, 8.867], [9.99, 6.264, 14.521], [2.828, 7.73, 5.642], [3.059, 2.506, 7.47], [2.815, 0.906, 7.7], [7.035, 0.758, 12.448], [1.981, 0.751, 15.877], [6.214, 7.489, 17.067], [3.568, 5.653, 18.158], [0.714, 5.578, 19.125], [0.342, 5.978, 23.133], [2.822, 6.63, 14.144], [1.302, 5.376, 14.682], [0.056, 2.165, 19.419], [2.092, 8.642, 22.028], [7.34, 5.979, 23.133], [7.348, 2.991, 14.717], [4.575, 8.375, 14.719], [7.342, 7.231, 21.549], [4.132, 2.632, 17.392], [9.091, 8.642, 22.031], [5.508, 3.34, 19.903], [7.339, 4.507, 21.745], [5.588, 3.391, 22.035], [0.34, 9.757, 21.745], [9.089, 4.831, 23.56], [7.342, 0.726, 23.139], [7.339, 1.98, 21.557], [9.126, 7.193, 17.729], [0.341, 0.725, 23.139], [5.595, 10.079, 23.56], [2.091, 4.829, 23.562], [7.241, 3.741, 19.065], [2.041, 3.12, 19.603], [7.343, 9.76, 21.742], [0.308, 9.312, 17.709], [7.516, 7.592, 18.801], [4.867, 3.298, 14.745], [5.586, 2.023, 23.511], [2.413, 9.126, 13.314], [2.089, 7.271, 23.5], [1.888, 4.793, 17.881], [5.59, 7.274, 23.503], [3.839, 5.978, 23.131], [5.943, 9.261, 16.079], [3.837, 4.505, 21.743], [9.089, 10.077, 23.563], [9.092, 2.021, 23.511], [6.32, 2.12, 16.264], [8.882, 8.558, 19.966], [3.283, 2.227, 15.532], [2.088, 2.019, 23.514], [2.138, 9.934, 17.25], [5.588, 4.833, 23.557], [3.888, 2.17, 19.313], [5.888, 8.685, 19.891], [2.213, 8.575, 19.831], [2.088, 3.388, 22.038], [0.34, 7.23, 21.548], [3.841, 7.231, 21.547], [2.093, 10.076, 23.558], [6.878, 5.711, 19.062], [9.093, 7.272, 23.505], [10.004, 10.026, 15.125], [5.234, 0.618, 19.614], [0.34, 1.978, 21.556], [9.227, 0.663, 19.454], [2.717, 0.518, 18.915], [9.089, 3.39, 22.036], [4.03, 9.393, 19.454], [3.838, 1.979, 21.556], [5.593, 8.642, 22.028], [-0.029, 2.05, 17.509], [3.843, 0.726, 23.138], [3.845, 9.758, 21.744], [9.101, 3.442, 19.854], [7.251, 10.646, 19.626], [0.341, 4.505, 21.746], [4.905, 0.706, 15.804], [6.149, 3.256, 12.333], [7.439, 0.443, 15.746], [7.454, 8.43, 14.711], [1.986, 8.49, 15.804], [4.776, 6.683, 12.9], [4.105, 9.184, 17.494], [0.286, 7.601, 19.333], [9.23, 0.361, 17.141], [1.138, 6.159, 16.562], [5.395, 5.668, 17.441], [3.908, 5.574, 11.463], [8.205, 10.238, 13.812], [7.359, 9.605, 17.911], [6.276, 5.39, 13.818], [2.056, 3.834, 15.883], [8.105, 6.736, 13.496], [10.264, 7.799, 16.074], [7.25, 1.795, 18.152], [1.034, 10.561, 13.733]]}, "notes_on_the_results": {"known_limit": "Where our DFT code holds a lanthanide's 4f shell in the core, it uses pslibrary's PAW files with an added f projector. That projector was set by agreement with VASP, so a repeat in VASP isn't wholly independent. "}, "run_times": ["melt and quench of 2 cells with the learned potential PET-MAD, 64 runs (164 atoms): 2,062 to 6,628 s each on 4 vCPUs (AMD EPYC, Intel Xeon).", "r²SCAN relaxation in our DFT code, 128 runs (164 atoms): 166 to 1,168 s each on 16 vCPUs (AMD EPYC, Intel Xeon).", "HSE06 single point in our DFT code, 4 runs (164 atoms): 522 to 1,091 s each on 16 vCPUs (AMD EPYC, Intel Xeon)."]}